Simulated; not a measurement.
{"formula": "ScNiBC", "space_group": "P4/nmm", "property": "Bader charges", "method": {"name": "r²SCAN, with Bader's analysis of the density", "program": "our DFT code", "known_error": "In our tests on over 100 crystals, our DFT code's and VASP's mean charges of an element differed by 0.01 e in the median, and by about 0.3 e at most, in perchlorates, where our DFT code's match a calculation with all the electrons."}, "notes": ["A Bader charge is not an oxidation state: in a salt it's usually smaller, and in an alloy it also counts how the atoms share the space.", "Our own script averages the atoms' charges, and gives any maximum of the density on a bond between two like atoms of a non-metal or metalloid to those atoms.", "Electrons between the atoms, as in an electride, count as an atom's unless the density has a maximum there."], "structure": {"origin_choice": 2, "cell": {"a": 3.372, "c": 7.474}, "sites": [["Sc", "2c", 0.25, 0.25, 0.3481], ["Ni", "2a", 0.75, 0.25, 0], ["B", "2c", 0.25, 0.25, 0.8441], ["C", "2c", 0.25, 0.25, 0.6455]], "relaxed_in": "r²SCAN", "starting_structure": "a calculated one from the Alexandria database"}, "values": {"mean_charges_e": {"Sc": 1.79, "Ni": -0.13, "B": 0.57, "C": -2.23}, "mean_basin_volumes_Å3": {"Sc": 9.5, "Ni": 11.4, "B": 6.2, "C": 15.4}}, "ground_state": {"method": "r²SCAN", "program": "our DFT code", "energy_above_hull_meV_per_atom": 0, "magnetic_order": "none"}, "run_times": {"this_property": ["Our DFT code, r²SCAN single point with Bader charges (8 atoms, 1,024 k-points): 23 s on 4 vCPUs (AMD EPYC)."]}}